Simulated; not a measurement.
{"formula": "CuPS4", "space_group": "C2/c", "property": "refractive index and optical absorption", "method": {"name": "r²SCAN+rVV10 by independent particles, moved to HSE06's gap, without excitons, local fields, phonons or spin–orbit coupling", "program": "dft", "known_error": "In our tests on 54 crystals with direct gaps over 1.2 eV, it missed the refractive index measured below the gap by 3% on average, while Abbe numbers were about a quarter too high, and absorption near the edge was often only half the measured."}, "notes": ["Local fields would lower the index and the absorption most for light polarised perpendicular to its chains.", "The onsets share the error of HSE06's gap. In our tests on 80 compounds of Cu or Ag, HSE06 missed the measured gap by 0.35 eV on average, and was usually too narrow.", "Coordinates of k are in the reciprocal axes of the conventional cell.", "The remaining notes are on the crystal's structure and ground state.", "r²SCAN+rVV10 puts Cu's and Ag's filled d levels too high, so such a compound's gap is typically 0.6 to 1.1 eV too narrow, and can close."], "caution": "The crystal's structure or ground state is in some doubt; see the notes after the results.", "structure": {"cell": {"a": 12.118, "b": 8.934, "c": 5.572, "beta": 106.93}, "sites": [["Cu", "4c", 0.25, 0.25, 0], ["P", "4e", 0, 0.7483, 0.25], ["S", "8f", 0.0986, 0.3687, 0.0508], ["S", "8f", 0.1305, 0.1342, 0.6752]], "relaxed_in": "r²SCAN+rVV10", "starting_structure": "a guess, made by putting other elements into another crystal's structure, and relaxing or resizing it with learned potentials"}, "values": {"refractive_index_at_long_wavelengths": 2.56, "electronic_permittivity": 6.56, "refractive_index_at_589_nm": 3.21, "refractive_index_at_589_nm_by_polarisation": {"along c": 2.61, "along b": 2.83, "perpendicular to the bc plane": 4.01}, "birefringence_at_long_wavelengths": 0.705, "birefringence_at_589_nm": 1.399, "abbe_number": null, "onset_of_direct_absorption_at_1_per_μm_eV": 1.82, "onset_above_band_gap_eV": 0.1, "onset_of_direct_absorption_at_10_per_μm_eV": 2.26, "direct_absorption_at_589_nm_per_μm": 4.3, "efficiency_of_an_ideal_solar_cell_0.5_μm_thick_by_direct_absorption_percent": 24.7}, "ground_state": {"method": "r²SCAN+rVV10", "program": "dft", "energy_above_hull_meV_per_atom": 51, "magnetic_order": "none"}, "notes_on_the_results": {"notes": ["Every transition is moved up by 0.70 eV, which makes the least direct gap 1.80 eV, as in HSE06. The band gap in HSE06 is 1.71 eV, and without phonons nothing is absorbed between the two.", "The transition across r²SCAN+rVV10's least direct gap, at a point near k = (0.02, 0, −0.24), is weak: its Kane energy 2|p|²/m is 0.01 eV, as a mean over polarisations. The first transition at that point whose mean Kane energy is 1 eV or more lies 0.75 eV higher.", "The polarisations' onsets lie close together: their spread, from where one reaches 1 per μm to where all do, is 0.06 eV.", "Up to 9 eV, the mean ε₂, smoothed by 0.1 eV, has peaks of 9.1 at 2.6 eV, 4.3 at 5.8 eV and 7.1 at 7.9 eV.", "Light of 589 nm lies above the direct gap, so the index there is the real part of a complex one, which we haven't tested and which can change fast with the wavelength. The mean index doesn't rise from 656 nm to 486, where it is 3.16 and 3.03, so it has no Abbe number.", "Sunlight (AM1.5G) offers 22.1 mA/cm² above the band gap of 1.71 eV, of which a film 500 nm thick on a mirror, with no reflection at its front, absorbs 19.0 by direct transitions. With only the radiative loss of a perfect absorber with that gap, a film's efficiency would be 24.7%.", "The remaining notes are on the crystal's structure and ground state.", "The crystal's relaxation began in space group P-1 with 12 atoms in the primitive cell, and ended within 0.03 Å of the higher symmetry of space group C2/c.", "Learned potentials relaxed some other structures of this formula and put them higher, and DFT didn't calculate them, so one may still be lower."]}, "run_times": {"this_property": ["HSE06 single point with band energies (12 atoms, 60 k-points, bands at 8 k-points): 25 s on 32 vCPUs (AMD EPYC).", "r²SCAN+rVV10 single point with independent-particle optics (12 atoms, 140 k-points, 102 bands, k·p interpolation between the k-points): 26 s on 16 vCPUs (AMD EPYC).", "r²SCAN+rVV10 single point with independent-particle optics (12 atoms, 140 k-points, 1 k-point for the optics, 19 empty bands): 21 s on 16 vCPUs (AMD EPYC).", "Together these used 26 vCPU-minutes."]}}